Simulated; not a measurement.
{"what": "Modifying a surface, as before an etch: added O, on Ge(111), with one H on each top Ge atom", "coverage": "27 O atoms in the cell, which is 21.7 per nm², or 3 for each (1×1) cell of the unreconstructed face", "series": "The coverage changes, through 1, 2, 3, 9, 18 and 27 in the cell.", "method": "Plane-wave PAW DFT in our DFT code, with a smooth cutoff centred on 570 eV, a Γ-centred 3×3 mesh, a dipole correction, and Gaussian smearing of 0.02 eV, extrapolated to zero. Slabs and gases were relaxed in r²SCAN+rVV10. RPBE, rev-vdW-DF2 and HSE06 are single points on the r²SCAN+rVV10 structures and lattice, and of those only rev-vdW-DF2 has dispersion. The cell keeps the untreated lattice, so a modified layer can be strained. Energies have no zero-point, thermal or spin–orbit terms, and none is a barrier. Each slab's energy had a search for lower electronic states, spin-polarised ones included (a lighter one in HSE06). Each gas is the lowest of a few shapes, in each functional's own lowest spin, which needn't be the measured ground state.", "starting_surface": "Ge₅₄H₁₈, over 124.7 Å². The slab was cut from the bulk crystal, with 3 bilayers and an H-capped back. The lowest bilayer and its H are held.", "search": "Basin hopping with short anneals, on the learned potentials PET-MAD-XS and PET-MAD-S (1.6), which have no spin, tried 20,723 structures, with the added atoms on the surface, in its bonds and beneath it. From the lowest, 400 more were tried on another learned potential. The lowest structures at a neighbouring coverage (after a further search) were also tried here, first on a learned potential. The structure shown was missed by this coverage's own search, and found by a further search from a neighbouring coverage's lowest. The surface's own atoms could move, but none was added or lost. A structure didn't count if a molecule had come off, if two like added atoms had bonded, if one lay among the held atoms, or if it stood over 6 Å above the starting top. DFT calculated 26 of them and relaxed 14, with PET-MAD-S choosing the optimiser's steps. The lowest in this cell needn't be the real surface's form, nor one that it can reach.", "known_errors": "This kind's check against measurements passed for structures, and missed for energies and levels. In r²SCAN+rVV10, 25 bond lengths of adatoms on metals, Si and Ge were off by a mean 1.3% (0.03 Å), and the commonest site was right in all 30 layers, though for I on Ni(100) the lowest structure was a rebuilt one, and not the measured overlayer. It overbound H, O, Cl and I on metals by a mean 12% of the bond to the free atom (0.41 eV in 14 cases, against a mark of 8%), and by 28% in the four with a halogen. On those 14, rev-vdW-DF2 erred by 12% and RPBE by 5%. They take the lowest calculated coverage, which can be below the measured one. In r²SCAN+rVV10, eight changes of a work function, ionisation energy or electron affinity were off by a mean 38% (0.51 eV, against a mark of 25%), and 11 of 12 measured signs were right. The largest error was 87% (2.6 eV), for O on diamond, where the search found a rebuilt layer that the real surface needn't have. No binding energy was checked on a semiconductor. Against nine measured enthalpies of reactions among main-group gases, the bare electronic energies were off by a mean 2% (0.16 eV) in r²SCAN+rVV10, 8% in RPBE, 5% in rev-vdW-DF2 and 2% in HSE06. Against four of tungsten's fluorides, which also lack spin–orbit coupling, r²SCAN+rVV10 overbound by a mean 7% (0.9 eV). Removal energies haven't been checked against measurements, and aren't etch rates. They can jump by several eV between coverages, with how well the hole heals. Of about 1,600 whose remaining atoms another calculation also reached, a fifth were over 10% lower with the rest in its lowest known form. RPBE's removal energies can be far below the others'. In one test each on Si, TiN and HfO₂, relaxing the slabs in RPBE at its own volume raised them by 1, 5 and 19% (up to 0.65 eV), which closed under a fifth of that difference. A second search, twice as hard and from another seed, ended over 0.05 eV a cell above or below the first in 3 of 78 plain overlayers, and in 33 of 76 rebuilt layers. Those 33 differed by a median 3% of the mean reaction energy (0.04 eV), and four by over 10%. On the same structures and one k-point, VASP differed from our DFT code by a mean 0.7% in both 173 reaction energies (0.01 eV) and 100 removal energies (0.03 eV). Lower structures can still have been missed. A rebuilt layer's shift of levels depends on the structure that its search ended in, which all the methods share. In 76 such layers a second search moved it by a mean 22% (0.24 eV) in r²SCAN+rVV10, and by up to 2 eV, with a change of sign. It moved 78 plain overlayers' shifts by a mean 4%, and seven of those by 0.05 to 0.5 eV.", "lowest_structure_in_r²SCAN+rVV10": "Back bonds broken in the cell: 24. Added atoms that lie beneath a neighbour: 9. Atoms other than H, N, O, S and halogens that lie over 1.2 Å from the starting places that they best match: 8 Ge (up to 2.8 Å; 6 lifted by over 1.5 Å, and at most 2.1). With so many moved, another matching of the atoms could give far fewer broken and new bonds. New bonds among the surface's own atoms: 6 Ge–Ge.", "reaction_energies_eV (negative is downhill)": [{"reaction": "1/2 O₂(g) → O(surface)", "mean_from_the_starting_surface": {"r²SCAN+rVV10": -2.64, "RPBE": -2.18, "rev-vdW-DF2": -2.51, "HSE06": -2.49}, "methods_on_its_sign": "they agree", "mean_from_18_to_27_in_the_cell": {"r²SCAN+rVV10": -2.77, "RPBE": -2.25, "rev-vdW-DF2": -2.6, "HSE06": -2.62}}, {"reaction": "O(g) → O(surface)", "mean_from_the_starting_surface": {"r²SCAN+rVV10": -5.48, "RPBE": -5.07, "rev-vdW-DF2": -5.59, "HSE06": -5.2}, "methods_on_its_sign": "they agree"}, {"reaction": "H₂O(g) → O(surface) + H₂(g)", "mean_from_the_starting_surface": {"r²SCAN+rVV10": -0.16, "RPBE": 0.19, "rev-vdW-DF2": -0.09, "HSE06": 0.13}, "methods_on_its_sign": "they disagree, though the two with dispersion agree"}], "taking_off_an_atom": {"about": "The energy to take one atom of the surface into the gas, alone or with ligands from within 5 Å. PET-MAD-S ranked up to 12 unlike atoms that have enough within that reach, mostly with only their own and the nearest others, and DFT relaxed what the easiest of those left behind. That had no further search, so each value is an upper bound on its reaction's energy in this cell. A lone atom was taken from a modified site. Bonds and moves are net changes, since a like atom can drop into the hole. Only these products were tried.", "from_this_surface": [{"leaves_as": "Ge(g)", "its_unpaired_electrons_in_r²SCAN+rVV10": 2, "energy_eV": {"r²SCAN+rVV10": 5.62, "RPBE": 4.26, "rev-vdW-DF2": 4.81, "HSE06": 5.21}, "methods_on_the_sign": "they agree", "bonds_cut": {"Ge–Ge": 1, "Ge–O": 3}, "net_bonds_gained_by_the_rest": {"Ge–O": 4, "Ge–Ge": -2}, "atoms_tried": 12, "largest_move_of_the_rest_Å": 2.05, "with_the_rest_in_its_lowest_known_form": {"about": "Another calculation reached a lower structure of the remaining atoms, by taking Ge off the surface with added O (27 in the cell), in another structure of that surface. Getting there from this one may take several hops, which weren't calculated.", "energy_eV": {"r²SCAN+rVV10": 5.26, "RPBE": 4.42, "rev-vdW-DF2": 4.89, "HSE06": 4.87}}}, {"leaves_as": "GeO(g)", "its_unpaired_electrons_in_r²SCAN+rVV10": 0, "energy_eV": {"r²SCAN+rVV10": 4.22, "RPBE": 3.0, "rev-vdW-DF2": 3.33, "HSE06": 4.05}, "methods_on_the_sign": "they agree", "bonds_cut": {"Ge–Ge": 1, "Ge–O": 2, "O–H": 1}, "net_bonds_gained_by_the_rest": {"Ge–O": 2, "O–H": 1}, "its_ligands": "It had 1 of its 1 ligand already.", "atoms_tried": 12, "largest_move_of_the_rest_Å": 3.22}], "from_the_starting_surface": [{"leaves_as": "GeH(g)", "its_unpaired_electrons_in_r²SCAN+rVV10": 1, "energy_eV": {"r²SCAN+rVV10": 5.63, "RPBE": 4.2, "rev-vdW-DF2": 4.74, "HSE06": 5.51}, "methods_on_the_sign": "they agree", "bonds_cut": {"Ge–Ge": 3}, "its_ligands": "It had 1 of its 1 ligand already.", "atoms_tried": 2, "largest_move_of_the_rest_Å": 0.19, "doubts": ["Some of these results are doubtful; see the notes after them."], "notes_on_the_results": {"doubts": ["It has little or no gap in r²SCAN+rVV10, and the mesh was chosen for a slab with one."]}}]}, "the_modified_layer": {"about": "All in r²SCAN+rVV10, as means over each group. For the surface's own atoms, two numbers are the values before and after the modification. Bonds are judged by distance. A back bond joins two of the starting surface's atoms, other than H and terminal groups, and counts as broken once it's 25% longer or another atom has gone into it. ICOHP (more negative for a stronger covalent bond, and not a bond energy) and the bond order ICOBI come from our DFT code's own, still provisional projection, and compare only between bonds of the same elements. Bader's charges are left out where their basins are in doubt. Löwdin's depend on the projection, and show only trends.", "added_atoms": [{"atoms": "9 O, bonded to 1 Ge and 1 H", "height_over_those_Å": 0.47, "Bader_charge_e": -1.24, "Löwdin_charge_e": -0.7, "O–Ge": {"length_Å": 1.744, "ICOHP_eV": -8.13, "ICOBI": 0.84}, "O–H": {"length_Å": 0.981, "ICOHP_eV": -9.22, "ICOBI": 0.73}}, {"atoms": "9 O, bonded to 2 Ge, with at least one of those over 0.6 Å above it", "height_over_those_Å": -0.22, "Bader_charge_e": -1.28, "Löwdin_charge_e": -0.75, "O–Ge": {"length_Å": 1.769, "ICOHP_eV": -7.55, "ICOBI": 0.77}}, {"atoms": "9 O, bonded to 2 Ge", "height_over_those_Å": 0.49, "Bader_charge_e": -1.27, "Löwdin_charge_e": -0.75, "O–Ge": {"length_Å": 1.765, "range_Å": [1.73, 1.79], "ICOHP_eV": -7.65, "ICOBI": 0.76}}], "lowest_and_highest_added_atom_over_the_starting_top_Å": [-2.14, 1.62], "mean_distance_to_the_nearest_like_added_atom_Å": {"O": 2.74}, "the_surface's_atoms": [{"atoms": "3 Ge, bonded to 1 O of the added atoms", "rise_Å": -0.18, "Bader_charge_e": [0.0, 0.67], "change_of_Löwdin_charge_e": 0.49, "back_bonds_an_atom": {"before": 4.0, "kept": 1.0, "broken": 3.0, "new": {"Ge": 2.0}}, "kept_back_bonds": {"to": "Ge", "length_Å": [2.439, 2.471], "ICOHP_eV": [-5.33, -5.12], "ICOBI": [0.913, 0.849]}}, {"atoms": "5 Ge, bonded to 3 O of the added atoms", "rise_Å": 0.22, "Bader_charge_e": [0.12, 1.85], "change_of_Löwdin_charge_e": 1.22, "back_bonds_an_atom": {"before": 3.6, "kept": 1.0, "broken": 2.6}, "kept_back_bonds": {"to": "Ge", "length_Å": [2.439, 2.418], "ICOHP_eV": [-5.31, -5.62], "ICOBI": [0.91, 0.824]}}, {"atoms": "1 lifted Ge, bonded to 3 O of the added atoms", "rise_Å": 1.58, "Bader_charge_e": [0.31, 1.89], "change_of_Löwdin_charge_e": 1.21, "back_bonds_an_atom": {"before": 3.0, "kept": 1.0, "broken": 2.0}, "kept_back_bonds": {"to": "Ge", "length_Å": [2.438, 2.458], "ICOHP_eV": [-5.29, -5.25], "ICOBI": [0.904, 0.767]}}, {"atoms": "1 Ge, bonded to 4 O of the added atoms", "rise_Å": 0.7, "Bader_charge_e": [0.31, 2.5], "change_of_Löwdin_charge_e": 1.51, "back_bonds_an_atom": {"before": 3.0, "kept": 0.0, "broken": 3.0}}, {"atoms": "5 lifted Ge, bonded to 4 O of the added atoms", "rise_Å": 1.89, "Bader_charge_e": [0.31, 2.51], "change_of_Löwdin_charge_e": 1.53, "back_bonds_an_atom": {"before": 3.0, "kept": 0.0, "broken": 3.0}}], "broken_back_bonds_in_the_cell": 24}, "levels_eV": {"about": "The edges are the highest filled and lowest empty levels on the mesh, from the vacuum over the top face. The whole slab's are often states of its untreated back, so the upper half's take only levels with a third or more of their weight above about the starting slab's middle, and can jump by 1 eV or more as a level crosses that share. They are a thin slab's, which may be surface states, and aren't the bulk's ionisation energy or electron affinity.", "edges": {"r²SCAN+rVV10": {"before": {"whole_slab": [-4.54, -3.73], "upper_half": [-4.54, -3.73]}, "after": {"whole_slab": [-6.16, -5.07], "upper_half": [-6.31, -5.07]}}, "HSE06": {"before": {"whole_slab": [-4.7, -3.52], "upper_half": [-4.7, -3.52]}, "after": {"whole_slab": [-6.43, -4.97], "upper_half": [-6.59, -4.97]}}}, "rise_of_the_vacuum_level_over_the_held_atoms'_potential": {"r²SCAN+rVV10": 1.48, "RPBE": 1.34, "rev-vdW-DF2": 1.44, "HSE06": 1.6}}, "other_structures": {"others_that_r²SCAN+rVV10_relaxed_to_within_0.01_to_0.2_eV_a_cell": 5, "some_with_other_sites_or_bonds (which needn't be the next lowest)": [{"r²SCAN+rVV10_energy_above_this_one_eV_a_cell": 0.52, "added_atoms": "10 O bonded to 2 Ge; 9 O bonded to 1 Ge and 1 H; 8 O bonded to 2 Ge, with at least one of those over 0.6 Å above it. Broken bonds of the surface's own: 24. New ones: 6."}]}, "structure": {"about": "Relaxed in r²SCAN+rVV10, in Cartesian Å, and without its 36 deepest atoms.", "cell": [[12.0, 0.0, 0.0], [-6.0, 10.392, 0.0], [0.0, 0.0, 30.0]], "added": ["O 2.04 7.35 14.00", "O 6.13 9.84 13.80", "O 4.41 4.33 13.73", "O 4.76 7.14 13.64", "O 0.43 5.20 13.57", "O -2.24 10.06 13.45", "O 0.87 9.93 13.32", "O 2.07 3.22 13.16", "O 6.83 5.37 13.10", "O -2.40 5.28 13.01", "O -0.76 7.63 12.98", "O 3.61 9.54 12.86", "O 5.30 1.97 12.79", "O -1.21 2.32 12.78", "O -3.61 7.84 12.78", "O 8.03 1.84 12.28", "O 1.88 0.89 11.48", "O 5.84 8.21 11.39", "O 1.80 8.11 11.26", "O 4.62 5.70 11.14", "O -0.64 5.80 10.86", "O 3.44 3.06 10.66", "O 8.10 5.98 10.64", "O 0.54 3.15 10.63", "O 6.56 3.55 10.58", "O 9.48 3.46 10.49", "O 2.05 5.46 10.23"], "others": ["H 2.98 7.13 14.17", "H 1.04 5.94 13.83", "H -4.92 9.72 13.64", "H 3.49 4.04 13.50", "H 7.33 0.39 13.42", "H 1.33 3.85 13.36", "H 4.38 0.41 13.27", "H 11.05 1.51 13.25", "H 5.11 2.83 13.22", "Ge 5.15 8.70 12.92", "Ge 2.03 8.71 12.88", "Ge 5.13 5.62 12.81", "Ge -0.82 5.92 12.60", "Ge -2.07 8.69 12.41", "Ge 8.20 6.15 12.39", "Ge 1.96 2.62 11.53", "Ge 9.62 2.01 11.51", "Ge 6.45 2.00 11.47", "Ge 3.65 4.72 10.04", "Ge -1.94 9.18 10.01", "Ge 8.03 4.34 9.95", "Ge 0.44 4.77 9.93", "Ge 9.97 0.23 9.90", "Ge 5.94 9.17 9.88", "Ge 2.00 0.08 9.88", "Ge 6.00 0.28 9.85", "Ge 1.96 9.18 9.84", "Ge -2.00 8.15 7.70", "Ge 1.99 1.15 7.67", "Ge 5.98 8.11 7.64", "Ge 4.03 4.63 7.63", "Ge 9.99 1.10 7.61", "Ge 1.99 8.12 7.61", "Ge 6.00 1.11 7.58", "Ge 0.00 4.63 7.56", "Ge 8.01 4.58 7.56"]}, "run_times": ["r²SCAN+rVV10 relaxation of the starting surface in our DFT code, with other functionals' single points (72 atoms): 608 s on 16 vCPUs (AMD EPYC).", "r²SCAN+rVV10 relaxations of a gas in our DFT code, with other functionals' single points, 7 runs (1 to 3 atoms): 29 to 800 s each on 8 vCPUs (AMD EPYC).", "relaxations with the treatment undone, on the learned potential PET-MAD-S (1.6): 22 s on 16 vCPUs (AMD EPYC 9755).", "r²SCAN+rVV10 relaxations of the surfaces that products leave behind, in our DFT code, with other functionals' single points (70 atoms): 3,005 s on 16 vCPUs (AMD EPYC).", "HSE06 single points in our DFT code, from r²SCAN+rVV10's states (70 atoms): 98 s on one H200.", "a look for atoms to remove, on the learned potential PET-MAD-S (1.6): 20 s on 16 vCPUs (Intel Xeon).", "basin hopping on the learned potentials PET-MAD-XS and PET-MAD-S (1.6), 4 runs (99 atoms): 2,211 to 4,184 s each on 16 vCPUs (AMD EPYC, Intel Xeon).", "random changes to structures, with no calculation, 2 runs: 5 to 7 s each on 4 vCPUs (AMD EPYC).", "relaxations with a learned potential, and not DFT, 4 runs (99 atoms): 2 to 33 s each on one shared H100.", "r²SCAN+rVV10 relaxations of a coverage's candidates in our DFT code, with other functionals' single points, 3 runs (99 atoms): 2,566 to 9,385 s each on 16 vCPUs (AMD EPYC 9755, Intel Xeon, Intel Xeon Platinum 8375C).", "r²SCAN+rVV10 relaxations of the surfaces that products leave behind, in our DFT code, with other functionals' single points (98 atoms): 5,307 s on 32 vCPUs (AMD EPYC 9755).", "HSE06 single points in our DFT code, from r²SCAN+rVV10's states (99 atoms): 140 s on one H100."]}